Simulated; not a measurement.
{"formula": "Na3Sc2InS6", "space_group": "C2/m", "property": "spin–orbit splittings at the band edges", "method": {"name": "r²SCAN with spin–orbit coupling", "program": "dft", "known_error": "In our tests on 11 semiconductors with no atom heavier than tellurium, r²SCAN's split-off energies were typically 5% under the measured ones (in Carrier and Wei, arXiv:cond-mat/0403409), while its gaps are usually too narrow, and its spin splittings have had only one test against measurement (Sakano et al., arXiv:1205.3005)."}, "notes": ["The bands, and so the gap, were made self-consistent with spin–orbit coupling, with no atom moved.", "The crystal has an inversion, which with time reversal keeps every level twofold, so no band's spins are split.", "Coordinates of k are in the reciprocal axes of the conventional cell.", "The remaining notes are on the crystal's structure and ground state.", "The gap in r²SCAN is typically 20 to 30% too narrow, by our tests."], "structure": {"cell": {"a": 6.553, "b": 11.349, "c": 6.95, "beta": 108.32}, "sites": [["Na", "2a", 0, 0, 0], ["Na", "4g", 0, 0.3349, 0], ["Sc", "4h", 0, 0.1669, 0.5], ["In", "2d", 0, 0.5, 0.5], ["S", "4i", 0.2354, 0, 0.7189], ["S", "8j", 0.2418, 0.3313, 0.719]], "relaxed_in": "r²SCAN", "starting_structure": "a calculated one from the Alexandria database"}, "values": {"r²SCAN_gap_without_the_coupling_eV": 2.11, "r²SCAN_gap_with_the_coupling_eV": 2.07, "valence_top_at": "Γ", "conduction_bottom_at": "near k = (0.33, 1, −0.37)", "valence_spin_splitting_meV": 0, "valence_spin_splitting_coefficient_α_eV_Å": 0, "conduction_spin_splitting_meV": 0, "conduction_spin_splitting_coefficient_α_eV_Å": 0}, "ground_state": {"method": "r²SCAN", "program": "dft", "energy_above_hull_meV_per_atom": 17, "magnetic_order": "none"}, "notes_on_the_results": {"notes": ["Without the coupling, neither edge is a threefold level that lies clear of the other bands, so no split-off energy is given."]}, "run_times": {"this_property": ["r²SCAN+SOC single point with band energies (12 atoms, 36 k-points, with a search for the band edges over many further k-points): 16 s on 16 vCPUs (Intel Xeon)."]}}